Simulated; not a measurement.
{"fragment": "AlH2Br", "formula": "AlH2Br", "face": "Al₃Sc(111)", "about": "Part of a network of reactions for the thermal atomic layer deposition of Al3Sc on itself. The slab was cut from the crystal at rev-vdW-DF2's lattice (a = 4.094 Å), and is 7.3 Å thick, with its lowest 50% of atoms held and Al and Sc outermost. In rev-vdW-DF2 it had the lowest surface energy of 9 endings of 5 low-index faces that aren't polar, each in its smallest cell, at chemical potentials midway between those of the film's equilibria with its two neighbouring solids. In rev-vdW-DF2's tests of this slab with Cl, CO and an adatom, a finer k-mesh than the energies' moved an energy of adsorption by up to 0.03 eV (2.3%), a wider cell (where the site was the same) by 0.04 eV (2.8%), and more held layers by 0.11 eV (7.6%), where the percentages are of those energies' mean size.", "method": "Plane-wave PAW DFT. rev-vdW-DF2 made the structures and vibrations, from starts that learned potentials proposed, and r²SCAN+rVV10, optB88-vdW and RPBE are single points on those structures. optB88-vdW is close kin to rev-vdW-DF2, so their agreement shows little, and RPBE has no dispersion, so it binds large fragments too weakly. A star marks what is adsorbed. Each fragment is alone in its cell on a clean face, where a film that grows is crowded and rough. Energies are electronic, with no zero-point energy unless they say so. The slab is Al48Sc16, with its lowest 32 atoms held, in a cell of 1.16 nm² by 25 Å, with a dipole correction. Its k-mesh is 2×2 shifted for structures and 3×3 shifted for energies, which are extrapolated from a Gaussian smearing of 0.2 eV. Each energy had a search for lower electronic states. rev-vdW-DF2's also tested for a magnet, and the other methods have spin only where it found one. Free molecules and solids were relaxed in rev-vdW-DF2 too, in cells and meshes of their own, and each method has one cutoff for them and the slab. Atoms count as bonded within 1.22 times the sum of their covalent radii plus 0.1 Å, and hollows of different stacking aren't told apart. Wavenumbers are with the slab held still, so by the reduced mass the stretch of a bond to one of its atoms is too low, by up to about half where that atom is much the lighter.", "search": "The learned potential PET-MAD relaxed 40 starts, which were made by docking it at random sites. It then tried 16 changes to the lowest. Another learned potential relaxed 96 more starts. DFT relaxed 5 of the proposed structures.", "known_errors": ["Against 9 binding energies of H, O and small molecules on Ru, Rh and Ir, derived from measurements, the mean absolute error was 0.33 eV (29% of the mean size) in rev-vdW-DF2, 0.49 (43%) in r²SCAN+rVV10, 0.33 (29%) in optB88-vdW and 0.29 (25%) in RPBE. In rev-vdW-DF2, all of them were too strong. RPBE's error is mostly that of NH₃ and two alkanes, which it binds too weakly or not at all. In rev-vdW-DF2, 7 differences between them of over 0.2 eV (0.61 on average) were 25% off, and 100% had the right sign. So rev-vdW-DF2 missed our pass mark (0.2 eV and 25%, with differences under 50% off and 85% right in sign). Trends between faces are barely tested. No measured case had a halogen, a precursor or a large ligand, or was on Mo or a compound.", "In all 26 whole reactions that were checked against tabulated enthalpies (of metal halides, carbonyls and RuO₄), all four methods put the way from the gaseous precursor to the film too far uphill, by a mean 1.6 to 1.9 eV a molecule (47% to 57% of the mean size). Their spread doesn't show this error, and how it's shared among the steps is unknown.", "A random 75 early fragments were searched again, about three times as hard and from another seed. In rev-vdW-DF2 that found a state over 0.1 eV lower (3% of a mean formation energy) in 6 of them, by at most 0.8 eV. The larger ones among them had had about 50 to 65 starts on PET-MAD, where later ones have 112."], "first_starts_that_became_something_else_on_PET-MAD": {"AlHBr* + H*": 6, "AlH2* + Br*": 5, "AlH* + Br* + H*": 2, "Al* + Br* + 2 H*": 1}, "adsorption_energy_eV": {"reaction": "AlH2Br(g) → AlH2Br*", "rev-vdW-DF2": -1.75, "r²SCAN+rVV10": -1.92, "optB88-vdW": -1.74, "RPBE": -1.12, "range": "0.80 eV, 49% of their mean size (0.18 eV without RPBE)", "signs": "agree"}, "formation_energy_eV": {"reaction": "Al(solid) + HBr(g) + 0.5 H2(g) → AlH2Br*", "rev-vdW-DF2": -1.92, "r²SCAN+rVV10": -2.02, "optB88-vdW": -2.12, "RPBE": -1.33, "range": "0.79 eV, 43% of their mean size (0.20 eV without RPBE)", "signs": "agree"}, "desorption": {"about": "Whole, by detailed balance with an ideal gas, assuming that every collision sticks with no barrier, on 15 sites a nm². It may react sooner. The adsorbate's atoms vibrate harmonically on a rigid slab, with imaginary modes and those under 50 cm⁻¹ raised to that, which understates the entropy of what is loosely bound.", "°C": [200, 300, 400], "rev-vdW-DF2_zero_point_change_on_adsorbing_eV": 0.02, "free_energy_of_adsorption_at_10_Pa_eV": {"rev-vdW-DF2": [-0.49, -0.24, 0.01], "r²SCAN+rVV10": [-0.66, -0.41, -0.16], "optB88-vdW": [-0.48, -0.23, 0.02], "RPBE": [0.14, 0.39, 0.64]}, "log10_rate_constant_per_s": {"rev-vdW-DF2": [-1.3, 1.7, 3.9], "r²SCAN+rVV10": [-3.2, 0.2, 2.6], "optB88-vdW": [-1.3, 1.8, 3.9], "RPBE": [5.4, 7.3, 8.6], "range": [8.6, 7.1, 6.0], "range_without_RPBE": [1.9, 1.6, 1.3]}}, "in_rev-vdW-DF2": {"bonded": "Al to 2 Al and 1 Sc; Br to 1 Sc; H to 1 Al", "bonds_to_the_slab_Å": {"Al1–Al(s)": [2.64, 2.81], "Al1–Sc(s)": [3.1], "Br2–Sc(s)": [2.76], "H3–Al(s)": [1.81]}, "own_bonds_Å": {"Al1–Br2": 2.43, "Al1–H3": 1.73, "Al1–H4": 1.59}, "bader_charge_e": "not given, as its basins were doubtful", "work_function_eV": {"clean": 4.43, "with_it": 4.65}, "d_band_centre_of_the_bonded_atoms_when_clean_eV": 1.95, "largest_move_of_a_slab_atom_Å": 0.16, "wavenumbers_cm-1": "38 60 101 138 220 276 369 450 537 1077 1271 1866", "poses_and_their_eV_above_it_on_the_structures_mesh": [["Al to 2 Al and 1 Sc; H to 1 Sc; H to 1 Al", -0.06], ["Al to 2 Al and 1 Sc; H to 1 Al; H to 1 Sc", -0.03], ["Al to 2 Al and 1 Sc; Br to 1 Sc; H to 1 Al", 0.0]], "structure_Å": "Al1 0.00 0.00 2.18; Br2 -0.53 2.31 2.70; H3 -1.52 -0.71 1.79; H4 0.62 -0.69 3.47; Sc(s) -0.22 2.15 -0.04; Al(s) -1.75 -0.37 0.02; Al(s) 1.29 -0.33 -0.10"}, "doubts": ["Some of these results are doubtful; see the notes after them."], "notes_on_the_results": {"doubts": ["In DFT 2 of its 5 starts didn't stay whole, and the lowest of those became AlHBr* + H*, so this minimum may be a high and short-lived one, whose energy is no guide to how strongly the face binds it."]}, "run_times": ["a search for a fragment's poses with the learned potential PET-MAD (68 atoms): 231 s on 16 vCPUs (AMD EPYC).", "relaxations with a learned potential, and not DFT (68 atoms): 15 s on one shared H100.", "rev-vdW-DF2 relaxation of a slab, 6 runs (64 to 68 atoms): 17 to 97 s each on 16 vCPUs (AMD EPYC).", "rev-vdW-DF2 single point on a slab, with a search for lower electronic states, 4 runs (64 to 68 atoms): 14 to 161 s each on 16 vCPUs (AMD EPYC).", "r²SCAN+rVV10 single point on a slab, with a search for lower electronic states, 2 runs (64 to 68 atoms): 46 to 59 s each on 16 vCPUs (AMD EPYC).", "optB88-vdW single point on a slab, with a search for lower electronic states, 2 runs (64 to 68 atoms): 22 to 23 s each on 16 vCPUs (AMD EPYC).", "RPBE single point on a slab, with a search for lower electronic states, 2 runs (64 to 68 atoms): 12 to 18 s each on 16 vCPUs (AMD EPYC).", "rev-vdW-DF2 force constants of an adsorbate by finite differences in the DFT code (68 atoms): 200 s on 16 vCPUs (AMD EPYC)."]}